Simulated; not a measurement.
{"formula": "ZrAgB", "space_group": "Cmcm", "property": "plasma frequency and Fermi velocity", "method": {"name": "r²SCAN", "program": "The DFT code and BoltzTraP2 26.3.1", "known_error": "In our tests on 28 metals, its plasma frequencies missed the measured ones by 13% in the median and were mostly too high, most of all in the magnets Fe and FeSn, at 1.7 and 2.6 times the measured."}, "notes": ["BoltzTraP2 interpolated the bands from 369 irreducible k-points. The sums over the Fermi surface are at 300 K, without spin–orbit coupling. The plasma frequency is Drude's, unscreened. All electrons are taken to have one mean free path λ, which isn't calculated. Correlations that make electrons heavier are left out."], "structure": {"cell": {"a": 3.581, "b": 15.096, "c": 3.207}, "sites": [["Zr", "4c", 0, 0.0881, 0.25], ["Ag", "4c", 0, 0.2969, 0.25], ["B", "4c", 0, 0.4727, 0.25]], "relaxed_in": "r²SCAN", "starting_structure": "a calculated one from the Alexandria database"}, "values": {"plasma_frequency_eV": 3.78, "rms_fermi_velocity_1e5_m_per_s": 5.21, "resistivity_times_mean_free_path_1e-16_ohm_m2": 18.9, "lowest_plasma_frequency_eV": 2.12, "highest_plasma_frequency_eV": 4.66, "resistivity_times_mean_free_path_along_best_axis_1e-16_ohm_m2": 12.3, "resistivity_times_mean_free_path_along_worst_axis_1e-16_ohm_m2": 55.9}, "ground_state": {"method": "r²SCAN", "program": "dft", "energy_above_hull_meV_per_atom": 26, "magnetic_order": "none"}, "notes_on_the_results": {"notes": ["The plasma frequency is 4.66 eV along a, 4.07 along c and 2.12 along b, with a root mean square of 3.78. On their own k-mesh, these sums have 0.29 states per eV and atom at the Fermi level.", "The resistivity times λ is 12.3 × 10⁻¹⁶ Ω m² along a, 16.7 along c and 55.9 along b, with a harmonic mean of 18.9."]}, "run_times": {"this_property": ["r²SCAN single point with band energies, 2 runs (6 atoms, 512 k-points): 15 s (bands at 160 k-points) and 24 s (bands at 320 k-points) on 4 vCPUs (AMD EPYC).", "r²SCAN single point with band energies (6 atoms, 512 k-points, bands at 369 k-points): 7 s on 16 vCPUs (AMD EPYC).", "BoltzTraP2, band interpolation and Boltzmann transport, 2 runs (6 atoms, 3 bands): 6 s (160 irreducible k-points) and 7 s (369 irreducible k-points) on 4 vCPUs (AMD EPYC).", "Together these used 5.3 vCPU-minutes."]}}